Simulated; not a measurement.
{"fragment": "Al(C2H5)3", "formula": "AlC6H15", "covered_by": "Me-amd*, 4 in the cell, or 2.5 a nm²", "abbreviations": {"Me-amd": "N,N'-dimethylacetamidinate, C4H9N2"}, "face": "RuAl(100)", "about": "Part of a network of reactions for the thermal atomic layer deposition of RuAl on itself. The slab was cut from the crystal at rev-vdW-DF2's lattice (a = 2.993 Å), and is 8.8 Å thick, with its lowest 57% of atoms held and Al outermost. In rev-vdW-DF2 it had the lowest surface energy of 8 endings of 5 low-index faces that aren't polar, each in its smallest cell, at chemical potentials midway between those of the film's equilibria with its two neighbouring solids. In rev-vdW-DF2's tests of this slab with Cl, CO and an adatom, a finer k-mesh than the energies' moved an energy of adsorption by up to 0.02 eV (0.9%), a wider cell (where the site was the same) by 0.02 eV (0.9%), and more held layers by 0.02 eV (1.2%), where the percentages are of those energies' mean size.", "method": "Plane-wave PAW DFT in our DFT code. rev-vdW-DF2 made the structures and vibrations, from starts that learned potentials proposed, and r²SCAN+rVV10, optB88-vdW and RPBE are single points on those structures. optB88-vdW is close kin to rev-vdW-DF2, so their agreement shows little. RPBE has no dispersion, so it binds large fragments too weakly, to the slab and to each other. A star marks what is adsorbed. Energies are electronic, with no zero-point energy unless they say so. PET-MAD ran with D3 dispersion. The slab is Al72Ru54, with its lowest 72 atoms held, in a cell of 1.61 nm² by 30 Å, with a dipole correction. Its k-mesh is 2×2 shifted for structures and 3×3 for energies, which are extrapolated from a Gaussian smearing of 0.2 eV. Each energy had a search for lower electronic states. rev-vdW-DF2's also tested for a magnet, and the other methods have spin only where it found one. In a bond or a structure the slab's atoms are marked (s) and the layer's (l), and z is from the slab's highest atom under the layer alone. Atoms count as bonded within 1.22 times the sum of their covalent radii plus 0.1 Å, and hollows of different stacking aren't told apart. Wavenumbers are with the slab held still, so by the reduced mass the stretch of a bond to one of its atoms is too low, by up to about half where that atom is much the lighter. The layer is held still too, so the stretch of a heavy atom's bond to one of its light atoms can be several times too low. The layer's copies are spectators, and whatever the equation names is added to them. Every structure has that same count, which stay whole on the slab but are arranged anew, and its energy is taken against the layer alone, as its own search arranged it, which needn't be the lowest way. What is added can squeeze the spectators into the rest of a small cell, which can cost more than on a wide face at this coverage. Only a metal atom that is added, bare or in a complex, may bond to spectators, and not if one of its ligands is their like. Any other bond to one counts as another species, and so as another step. Whether such a layer would form, or last at a process's temperature, isn't tested here.", "the_layer_alone_in_rev-vdW-DF2": {"copies_by_their_bonds": {"N to 1 Al (×2)": 4}}, "known_errors": ["Against 9 binding energies of H, O and small molecules on Ru, Rh and Ir, derived from measurements, the mean absolute error was 0.33 eV (29% of the mean size) in rev-vdW-DF2, 0.49 (43%) in r²SCAN+rVV10, 0.33 (29%) in optB88-vdW and 0.29 (25%) in RPBE. In rev-vdW-DF2, all of them were too strong. RPBE's error is mostly that of NH₃ and two alkanes, which it binds too weakly or not at all. In rev-vdW-DF2, 7 differences between them of over 0.2 eV (0.61 on average) were 25% off, and 100% had the right sign. So rev-vdW-DF2 missed our pass mark (0.2 eV and 25%, with differences under 50% off and 85% right in sign). Trends between faces are barely tested. No measured case had a halogen, a precursor or a large ligand, or was on Mo or a compound.", "In all 26 whole reactions that were checked against tabulated enthalpies (of metal halides, carbonyls and RuO₄), all four methods put the way from the gaseous precursor to the film too far uphill, by a mean 1.6 to 1.9 eV a molecule (47% to 57% of the mean size). Their spread doesn't show this error, and how it's shared among the steps is unknown.", "That check is of clean faces. Among spectators only two values were checked, water's binding among O on Ru and CO's barrier to burning among O on Rh (with 0.44 of a layer, against the measured 0.5), and the mean absolute error was 0.18 eV (20% of the mean size) in rev-vdW-DF2, 0.33 (37%) in r²SCAN+rVV10, 0.18 (21%) in optB88-vdW and 0.27 (30%) in RPBE. These are too few for a pass.", "A lower arrangement may exist. A fragment that is no step's reactant has seldom had such a start.", "Of 161 random states and tops on covered faces, a search twice as long from another seed found one lower by over 0.1 eV for 29 (18%), by 1.12 eV at most, and only a higher one for 25. It found one for 1 of the 2 that had none.", "In 14 random cases with no spin in the narrower cells, VASP's r²SCAN+rVV10 gave the saddles' heights over their two ends within 0.008 eV of this program's on average (1.0% of their mean size), and 0.04 eV at worst."], "search": "The learned potential PET-MAD relaxed 56 starts, and then 48 changes to the lowest. The starts brought the free molecule down onto the layer or into a hole in it, or took its poses from the clean face, so a lower form may lie behind a barrier. Another learned potential relaxed the lowest again. DFT relaxed 4 of the proposed structures.", "reaction": "Al(C2H5)3(g) → Al(C2H5)3*", "its_energy_eV": {"covered": {"rev-vdW-DF2": -0.98, "r²SCAN+rVV10": -1.28, "optB88-vdW": -1.11, "RPBE": 1.91, "range": "3.19 eV, 242% of their mean size (0.30 eV without RPBE)", "signs": "differ, but only by RPBE's"}, "clean": {"rev-vdW-DF2": -1.69, "r²SCAN+rVV10": -1.89, "optB88-vdW": -1.69, "RPBE": -0.3}}, "rise_from_the_clean_face_eV": {"rev-vdW-DF2": 0.71, "r²SCAN+rVV10": 0.61, "optB88-vdW": 0.58, "RPBE": 2.21, "range": "1.63 eV, 159% of their mean size (0.13 eV without RPBE)", "signs": "agree"}, "entrance": {"about": "A rough estimate of what it costs to get through the layer. PET-MAD pressed the molecule through the layer onto the slab and lifted it off in several ways, and DFT relaxed only the highest point of the lowest one or two, with the height of its centre held and springs that keep its bonds from stretching far, which can raise it. A point whose layer then moved by over 0.8 Å is passed over, so the easiest way in may be lower. It lay 2.2 Å from the slab. That is no saddle, it includes any rearranging of the layer, and the factor has no entropy. In rev-vdW-DF2 it takes 0.9 eV/Å to hold it there, so it's on a steep slope, and the top lies elsewhere. The layer moved by up to 0.8 Å in that relaxation, so a point further in may lie higher.", "above_the_free_molecule_eV": {"optB88-vdW": 0.05, "RPBE": 2.9, "signs": "agree"}, "°C": [200, 300, 400], "log10_Boltzmann_factor": {"rev-vdW-DF2": [-2.7, -2.2, -1.9], "r²SCAN+rVV10": [-2.7, -2.2, -1.9], "optB88-vdW": [-0.5, -0.4, -0.4], "RPBE": [-30.9, -25.5, -21.7], "range": [30.4, 25.1, 21.3], "range_without_RPBE": [2.2, 1.8, 1.5]}}, "in_rev-vdW-DF2": {"bonded": "Al to 4 Al and 1 Ru; C to 1 Al", "bonded_on_the_clean_face": "Al to 4 Al and 1 Ru; C to 1 Al (×2)", "bonds_to_the_slab_Å": {"Al1–Al(s)": [2.6, 2.8, 2.92, 3.06], "Al1–Ru(s)": [2.69], "C9–Al(s)": [2.26]}, "own_bonds_Å": {"Al1–C2": 2.02, "C2–C5": 1.53, "Al1–C9": 2.18, "C9–C12": 1.53, "Al1–C16": 2.06, "C16–C19": 1.54}, "bader_charge_e": -0.39, "bader_charges_e": {"Al1": 2.08, "C2": -0.61, "C5": 0.03, "C9": -0.78, "C12": 0.02, "C16": -0.68, "C19": 0.03}, "work_function_eV": {"the_layer_alone": 2.05, "with_it": 2.28}, "wavenumbers_cm-1": "72 86 121 131 135 143 163 171 174 188 201 230 261 280 286 310 311 351 424 466 496 539 560 599 894 902 914 931 945 960 961 986 997 1152 1173 1184 1190 1218 1244 1342 1346 1351 1363 1384 1423 1423 1427 1440 1446 1453 1455 2844 2872 2882 2883 2887 2889 2889 2922 2933 2958 2967 2971 2972 2979 3007", "to_the_nearest_spectators_Å": ["H18–H(l) 1.98", "H17–H(l) 1.99", "H3–H(l) 2.09"], "structure_Å": "Al1 0.00 0.00 1.59; C2 -0.81 1.46 2.72; H3 -1.85 1.08 2.76; H4 -0.94 2.42 2.17; C5 -0.34 1.80 4.14; H6 -1.10 2.38 4.70; H7 0.58 2.41 4.12; H8 -0.12 0.90 4.73; C9 2.07 0.16 2.24; H10 2.88 -0.58 2.11; H11 1.53 -0.28 3.10; C12 2.65 1.51 2.68; H13 2.85 1.56 3.76; H14 2.00 2.35 2.40; H15 3.62 1.69 2.18; C16 -0.60 -1.77 2.46; H17 -0.04 -2.67 2.15; H18 -1.62 -1.97 2.10; C19 -0.64 -1.75 4.00; H20 -1.33 -0.97 4.37; H21 0.34 -1.54 4.45; H22 -0.99 -2.71 4.42; Ru(s) -0.22 0.08 -1.09; Al(s) -2.47 0.08 -0.21; Al(s) -0.27 2.31 -0.17; Al(s) 2.04 0.07 -0.02; Al(s) -0.27 -2.17 -0.17; H(l) -3.13 -2.03 3.37; H(l) 1.69 -2.58 3.13; H(l) -3.36 2.25 3.60"}, "notes": ["Some of the clean face's values are from a cell of another width."], "run_times": ["a search for a fragment's layers with the learned potential PET-MAD (246 atoms): 6,100 s on 16 vCPUs (AMD EPYC).", "anneals by molecular dynamics, and relaxations with a learned potential, and not DFT (186 atoms): 142 s on one shared H100.", "relaxations with a learned potential, and not DFT, 2 runs (186 to 208 atoms): 2 s each on one shared H100.", "rev-vdW-DF2 relaxation of a slab in our DFT code, 8 runs (186 to 208 atoms): 310 to 2,058 s each on 16 vCPUs (AMD EPYC, Intel Xeon).", "rev-vdW-DF2 single point on a slab in our DFT code, with a search for lower electronic states, 2 runs (186 atoms): 68 to 484 s each on 16 vCPUs (AMD EPYC).", "a search for a fragment's poses with the learned potential PET-MAD (148 atoms): 2,093 s on 16 vCPUs (AMD EPYC).", "a search for a fragment's poses among spectators with the learned potential PET-MAD (208 atoms): 4,354 s on 16 vCPUs (Intel Xeon).", "r²SCAN+rVV10 single point on a slab in our DFT code, with a search for lower electronic states (186 atoms): 438 s on 16 vCPUs (AMD EPYC).", "optB88-vdW single point on a slab in our DFT code, with a search for lower electronic states (186 atoms): 164 s on 16 vCPUs (AMD EPYC).", "RPBE single point on a slab in our DFT code, with a search for lower electronic states (186 atoms): 140 s on 16 vCPUs (AMD EPYC).", "rev-vdW-DF2 single point on a slab in our DFT code, with a search for lower electronic states, 3 runs (208 atoms): 195 to 427 s each on 32 vCPUs (AMD EPYC, Intel Xeon).", "rev-vdW-DF2 force constants of an adsorbate by finite differences in our DFT code, 4 runs (208 atoms): 1,220 to 1,403 s each on 16 vCPUs (AMD EPYC).", "r²SCAN+rVV10 single point on a slab in our DFT code, with a search for lower electronic states, 2 runs (208 atoms): 193 to 202 s each on 32 vCPUs (AMD EPYC).", "optB88-vdW single point on a slab in our DFT code, with a search for lower electronic states, 2 runs (208 atoms): 76 to 98 s each on 32 vCPUs (AMD EPYC, Intel Xeon).", "RPBE single point on a slab in our DFT code, with a search for lower electronic states, 2 runs (208 atoms): 84 to 104 s each on 32 vCPUs (AMD EPYC, Intel Xeon).", "rev-vdW-DF2 relaxation with a molecule's height held in our DFT code, with the learned potential PET-MAD choosing the steps, 2 runs (208 atoms): 298 to 522 s each on 16 vCPUs (AMD EPYC)."]}